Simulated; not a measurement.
{"formula": "La3NiRu", "space_group": "Pmmn", "property": "magnetic ground state among collinear orders", "method": {"name": "r²SCAN", "program": "dft", "known_error": "On metals with no moment on V to Ni or in an f shell in our tests, it told rightly whether a magnet has a net moment or is an antiferromagnet in 4 of 7, gave moments to 7 of 18 that have no magnetic order, and made weak magnets' moments several times too large. Its competing phases and elements may have used any of our builds. Put on one zero, their energies agreed within 0.13 meV per atom in nine of ten, but about one magnetic run in fifty ended in another state."}, "notes": ["The moments are spins alone, and a site's is that within a sphere whose radius is about 0.4 of its atom's shortest bond.", "A label such as La1 counts that element's sites, in the structure's order."], "caution": "Some of these results are doubtful; see the notes after them.", "values": {"magnetic_order": "ferromagnetic", "kind_of_order_is_decided_in_this_method": false, "net_moment_μB_per_formula_unit": 0.53, "magnetisation_T": 0.047, "site_moments_μB": {"La1": 0.06, "La2": 0.05}, "spin_polarisation_at_fermi_level_percent": -2, "list_of_orders": [{"order": "parallel spins", "energy_meV_per_magnetic_atom": 0}, {"order": "no moments", "energy_meV_per_magnetic_atom": 6.4}]}, "structure": {"origin_choice": 2, "cell": {"a": 3.926, "b": 10.012, "c": 6.633}, "sites": [["La", "2a", 0.25, 0.25, 0.2472], ["La", "4e", 0.25, 0.0662, 0.7394], ["Ni", "2b", 0.25, 0.75, 0.0689], ["Ru", "2b", 0.25, 0.75, 0.4661]], "relaxed_in": "r²SCAN", "starting_structure": "a calculated one from the Alexandria database"}, "ground_state": {"method": "r²SCAN", "program": "dft", "energy_above_hull_meV_per_atom": 83}, "notes_on_the_results": {"notes": ["By their coarse meshes of k-points, the list's energies can be several meV off.", "The polarisation is averaged over about 0.1 eV, and is negative since it favours the minority spin.", "The magnetic order is undecided, since a rougher run with opposed spins, which are slight within the atomic spheres, ended near or below parallel spins and wasn't followed up. The values are for the lowest of the other states. DFT often gives a metal weak moments that the real one lacks, so this one's may not be real.", "No state is clearly lower than this one, of those found from 11 collinear starts. The list's distances and energies, per La, are from rougher runs with fewer k-points, on the structure relaxed from parallel spins. With the two compared states relaxed and with the full k-points, the best other state lies 5.3 meV per La higher. One rougher run, whose opposed spins are slight within the atomic spheres, ended 3.4 meV per La above parallel spins, and isn't counted among the other states. So parallel spins may lead by less or not at all."]}}